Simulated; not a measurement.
{"material": "amorphous B₀.₆Si₀.₄O₁.₇ on GaN", "family": "amorphous insulators on GaN and silicon carbide", "design": {"channel": "GaN", "host": "B", "guest": "Si", "share": 0.4, "nitrogen": 0}, "what": "one periodic stack of amorphous B₀.₆Si₀.₄O₁.₇ and GaN(0001), with two interfaces", "formula": "Ga120B30H18N120O94Si20", "method": "Quenched from the melt with the learned potential PET-MAD, and partly relaxed in r²SCAN with the channel's inner planes held. The barriers use this stack's line-up, HSE06 edges for the channel, and dielectric-dependent PBE0 edges for the vibrating glass. The channel is two mirrored halves, whose backs are capped with hydrogen and face each other across a gap.", "check_against_measurements": {"summary": "Barriers for holes were compared with 18 photoemission values from three groups, mostly of simple oxides on GaN. A change of insulator within one group's values was 0.63 eV off, against 1.03 eV for predicting no change, but among the metal oxides alone it was hardly better than predicting no change. Barriers for electrons failed the same check (1.6 eV off, no better than no change), and oxynitrides, the interface's own dipole and the other properties are unchecked.", "properties": {"barrier for holes": {"bar": "missed, with an error in a change of 0.63 eV, where 0.5 was allowed and predicting no change gives 1.03", "least_change_taken_as_resolved": "0.65 eV"}}, "failed": {"barrier for electrons": "an error in a change of 1.63 eV, against a bar of 0.50 and 1.60 for predicting no change"}}, "known_limit": "Against 12 measured cases on GaN and SiC, ten of this method's conduction edges were within about 0.8 eV, as often high as low. MgO's was about 3 eV too low, and that of an oxide of Al and Ti 1.5 eV too high. So a change in the barrier for electrons between insulators was no better than predicting none.", "caveats": ["By our own rule, a cell is partly crystallised if its cations' strongest Bragg peak is over half a perfect crystal's. Glassy ones have 0.15 to 0.4 of it, and some lie between.", "The hybrid's gaps of these glasses can miss those of real films by about 2 eV either way. Silica's is 9.9 eV against a measured 8.9 (Afanas'ev and Stesmans, 2000), and MgO's barriers on GaN are 2.3 eV for holes and 0.1 for electrons, against a measured 1.2 and 2.8 (Supardan and colleagues, 2019)."], "quench_ps": 13.8, "partly_crystallised": false, "strongest_bragg_peak_of_the_cations": 0.163, "barriers_ev": {"electrons": 4.275, "holes": 3.061}, "r2scan_gap_at_one_k_point_ev": 2.202, "largest_force_left_ev_angstrom": 0.048, "structure_from_learned_potential": {"lattice_angstrom": [[9.567, 5.524, 0.0], [-9.567, 5.524, 0.0], [0.0, 0.0, 48.787]], "sites_fractional": [["Ga", 0.9995, 0.4927, 0.5749], ["Ga", 0.1677, 0.8305, 0.5759], ["Ga", 0.9982, 0.9992, 0.5739], ["Ga", 0.1654, 0.3273, 0.5713], ["Ga", 0.3324, 0.6666, 0.5755], ["Ga", 0.3373, 0.1608, 0.5767], ["Ga", 0.4983, 0.4984, 0.5746], ["Ga", 0.6624, 0.8337, 0.5755], ["Ga", 0.4996, 0.9974, 0.572], ["Ga", 0.6662, 0.3332, 0.5743], ["Ga", 0.8327, 0.6605, 0.5758], ["Ga", 0.8341, 0.1632, 0.5753], ["N", 0.1636, 0.6622, 0.5626], ["N", 0.3316, 0.9959, 0.5607], ["N", 0.172, 0.1641, 0.5622], ["N", 0.3296, 0.4978, 0.5623], ["N", 0.4969, 0.8297, 0.5597], ["N", 0.4968, 0.3309, 0.562], ["N", 0.6692, 0.6673, 0.5632], ["N", 0.8301, 0.9967, 0.5615], ["N", 0.6666, 0.1664, 0.5621], ["N", 0.8347, 0.4986, 0.5616], ["N", 0.9979, 0.8289, 0.5635], ["N", 0.0013, 0.3276, 0.5605], ["Ga", 0.1667, 0.6664, 0.5224], ["Ga", 0.3328, 0.9995, 0.5215], ["Ga", 0.1682, 0.166, 0.5217], ["Ga", 0.3333, 0.5008, 0.5217], ["Ga", 0.4997, 0.8328, 0.521], ["Ga", 0.4989, 0.3324, 0.5221], ["Ga", 0.6677, 0.6676, 0.5225], ["Ga", 0.8322, 0.9995, 0.5219], ["Ga", 0.6669, 0.1669, 0.5219], ["Ga", 0.8337, 0.5001, 0.5219], ["Ga", 0.9998, 0.8321, 0.5225], ["Ga", 0.9997, 0.3327, 0.5211], ["N", 0.0, 0.5, 0.5087], ["N", 0.1667, 0.8333, 0.5087], ["N", 0.0, 0.0, 0.5087], ["N", 0.1667, 0.3333, 0.5087], ["N", 0.3333, 0.6667, 0.5087], ["N", 0.3333, 0.1667, 0.5087], ["N", 0.5, 0.5, 0.5087], ["N", 0.6667, 0.8333, 0.5087], ["N", 0.5, 0.0, 0.5087], ["N", 0.6667, 0.3333, 0.5087], ["N", 0.8333, 0.6667, 0.5087], ["N", 0.8333, 0.1667, 0.5087], ["Ga", 0.0, 0.5, 0.4686], ["Ga", 0.1667, 0.8333, 0.4686], ["Ga", 0.0, 0.0, 0.4686], ["Ga", 0.1667, 0.3333, 0.4686], ["Ga", 0.3333, 0.6667, 0.4686], ["Ga", 0.3333, 0.1667, 0.4686], ["Ga", 0.5, 0.5, 0.4686], ["Ga", 0.6667, 0.8333, 0.4686], ["Ga", 0.5, 0.0, 0.4686], ["Ga", 0.6667, 0.3333, 0.4686], ["Ga", 0.8333, 0.6667, 0.4686], ["Ga", 0.8333, 0.1667, 0.4686], ["N", 0.1667, 0.6667, 0.4555], ["N", 0.3333, 1.0, 0.4555], ["N", 0.1667, 0.1667, 0.4555], ["N", 0.3333, 0.5, 0.4555], ["N", 0.5, 0.8333, 0.4555], ["N", 0.5, 0.3333, 0.4555], ["N", 0.6667, 0.6667, 0.4555], ["N", 0.8333, 1.0, 0.4555], ["N", 0.6667, 0.1667, 0.4555], ["N", 0.8333, 0.5, 0.4555], ["N", 0.0, 0.8333, 0.4555], ["N", 1.0, 0.3333, 0.4555], ["Ga", 0.1667, 0.6667, 0.4154], ["Ga", 0.3333, 1.0, 0.4154], ["Ga", 0.1667, 0.1667, 0.4154], ["Ga", 0.3333, 0.5, 0.4154], ["Ga", 0.5, 0.8333, 0.4154], ["Ga", 0.5, 0.3333, 0.4154], ["Ga", 0.6667, 0.6667, 0.4154], ["Ga", 0.8333, 1.0, 0.4154], ["Ga", 0.6667, 0.1667, 0.4154], ["Ga", 0.8333, 0.5, 0.4154], ["Ga", 0.0, 0.8333, 0.4154], ["Ga", 1.0, 0.3333, 0.4154], ["N", 0.0, 0.5, 0.4023], ["N", 0.1667, 0.8333, 0.4023], ["N", 0.0, 0.0, 0.4023], ["N", 0.1667, 0.3333, 0.4023], ["N", 0.3333, 0.6667, 0.4023], ["N", 0.3333, 0.1667, 0.4023], ["N", 0.5, 0.5, 0.4023], ["N", 0.6667, 0.8333, 0.4023], ["N", 0.5, 0.0, 0.4023], ["N", 0.6667, 0.3333, 0.4023], ["N", 0.8333, 0.6667, 0.4023], ["N", 0.8333, 0.1667, 0.4023], ["Ga", 0.0, 0.5, 0.3622], ["Ga", 0.1667, 0.8333, 0.3622], ["Ga", 0.0, 0.0, 0.3622], ["Ga", 0.1667, 0.3333, 0.3622], ["Ga", 0.3333, 0.6667, 0.3622], ["Ga", 0.3333, 0.1667, 0.3622], ["Ga", 0.5, 0.5, 0.3622], ["Ga", 0.6667, 0.8333, 0.3622], ["Ga", 0.5, 0.0, 0.3622], ["Ga", 0.6667, 0.3333, 0.3622], ["Ga", 0.8333, 0.6667, 0.3622], ["Ga", 0.8333, 0.1667, 0.3622], ["N", 0.1667, 0.6667, 0.349], ["N", 0.3333, 1.0, 0.349], ["N", 0.1667, 0.1667, 0.349], ["N", 0.3333, 0.5, 0.349], ["N", 0.5, 0.8333, 0.349], ["N", 0.5, 0.3333, 0.349], ["N", 0.6667, 0.6667, 0.349], ["N", 0.8333, 1.0, 0.349], ["N", 0.6667, 0.1667, 0.349], ["N", 0.8333, 0.5, 0.349], ["N", 0.0, 0.8333, 0.349], ["N", 1.0, 0.3333, 0.349], ["H", 0.3333, 1.0, 0.3281], ["H", 0.1667, 0.1667, 0.3281], ["H", 0.3333, 0.5, 0.3281], ["H", 0.5, 0.8333, 0.3281], ["H", 0.6667, 0.6667, 0.3281], ["H", 0.6667, 0.1667, 0.3281], ["H", 0.8333, 0.5, 0.3281], ["H", 0.0, 0.8333, 0.3281], ["H", 1.0, 0.3333, 0.3281], ["Ga", 0.006, 0.5034, 0.9993], ["Ga", 0.1613, 0.8341, 0.9978], ["Ga", 0.9949, 0.9949, 0.0011], ["Ga", 0.1836, 0.3347, 0.9993], ["Ga", 0.3345, 0.672, 0.0071], ["Ga", 0.327, 0.1592, 0.9988], ["Ga", 0.4862, 0.4875, 0.9995], ["Ga", 0.6656, 0.821, 0.9989], ["Ga", 0.5, 0.0015, 0.9994], ["Ga", 0.6694, 0.3288, 0.0003], ["Ga", 0.8244, 0.658, 0.001], ["Ga", 0.8315, 0.1585, 0.0009], ["N", 0.168, 0.6726, 0.0135], ["N", 0.3309, 0.9974, 0.0128], ["N", 0.1655, 0.1639, 0.0137], ["N", 0.3322, 0.5055, 0.0152], ["N", 0.5051, 0.836, 0.0124], ["N", 0.4992, 0.3258, 0.0113], ["N", 0.6538, 0.6521, 0.0144], ["N", 0.8273, 0.9916, 0.0133], ["N", 0.6664, 0.1639, 0.014], ["N", 0.8349, 0.4943, 0.0129], ["N", 0.9928, 0.8257, 0.0135], ["N", 0.0078, 0.3325, 0.0103], ["Ga", 0.1653, 0.6682, 0.0538], ["Ga", 0.3327, 0.9997, 0.0526], ["Ga", 0.1668, 0.1662, 0.0533], ["Ga", 0.3336, 0.4995, 0.0547], ["Ga", 0.5032, 0.836, 0.0534], ["Ga", 0.5, 0.3321, 0.0525], ["Ga", 0.6648, 0.6648, 0.0534], ["Ga", 0.8326, 0.9985, 0.0532], ["Ga", 0.6662, 0.1663, 0.0535], ["Ga", 0.8333, 0.4993, 0.053], ["Ga", 0.9994, 0.8323, 0.053], ["Ga", 0.0017, 0.3336, 0.0521], ["N", 0.0, 0.5, 0.0664], ["N", 0.1667, 0.8333, 0.0664], ["N", 0.0, 0.0, 0.0664], ["N", 0.1667, 0.3333, 0.0664], ["N", 0.3333, 0.6667, 0.0664], ["N", 0.3333, 0.1667, 0.0664], ["N", 0.5, 0.5, 0.0664], ["N", 0.6667, 0.8333, 0.0664], ["N", 0.5, 0.0, 0.0664], ["N", 0.6667, 0.3333, 0.0664], ["N", 0.8333, 0.6667, 0.0664], ["N", 0.8333, 0.1667, 0.0664], ["Ga", 0.0, 0.5, 0.1065], ["Ga", 0.1667, 0.8333, 0.1065], ["Ga", 0.0, 0.0, 0.1065], ["Ga", 0.1667, 0.3333, 0.1065], ["Ga", 0.3333, 0.6667, 0.1065], ["Ga", 0.3333, 0.1667, 0.1065], ["Ga", 0.5, 0.5, 0.1065], ["Ga", 0.6667, 0.8333, 0.1065], ["Ga", 0.5, 0.0, 0.1065], ["Ga", 0.6667, 0.3333, 0.1065], ["Ga", 0.8333, 0.6667, 0.1065], ["Ga", 0.8333, 0.1667, 0.1065], ["N", 0.1667, 0.6667, 0.1196], ["N", 0.3333, 1.0, 0.1196], ["N", 0.1667, 0.1667, 0.1196], ["N", 0.3333, 0.5, 0.1196], ["N", 0.5, 0.8333, 0.1196], ["N", 0.5, 0.3333, 0.1196], ["N", 0.6667, 0.6667, 0.1196], ["N", 0.8333, 1.0, 0.1196], ["N", 0.6667, 0.1667, 0.1196], ["N", 0.8333, 0.5, 0.1196], ["N", 0.0, 0.8333, 0.1196], ["N", 1.0, 0.3333, 0.1196], ["Ga", 0.1667, 0.6667, 0.1597], ["Ga", 0.3333, 1.0, 0.1597], ["Ga", 0.1667, 0.1667, 0.1597], ["Ga", 0.3333, 0.5, 0.1597], ["Ga", 0.5, 0.8333, 0.1597], ["Ga", 0.5, 0.3333, 0.1597], ["Ga", 0.6667, 0.6667, 0.1597], ["Ga", 0.8333, 1.0, 0.1597], ["Ga", 0.6667, 0.1667, 0.1597], ["Ga", 0.8333, 0.5, 0.1597], ["Ga", 0.0, 0.8333, 0.1597], ["Ga", 1.0, 0.3333, 0.1597], ["N", 0.0, 0.5, 0.1728], ["N", 0.1667, 0.8333, 0.1728], ["N", 0.0, 0.0, 0.1728], ["N", 0.1667, 0.3333, 0.1728], ["N", 0.3333, 0.6667, 0.1728], ["N", 0.3333, 0.1667, 0.1728], ["N", 0.5, 0.5, 0.1728], ["N", 0.6667, 0.8333, 0.1728], ["N", 0.5, 0.0, 0.1728], ["N", 0.6667, 0.3333, 0.1728], ["N", 0.8333, 0.6667, 0.1728], ["N", 0.8333, 0.1667, 0.1728], ["Ga", 0.0, 0.5, 0.2129], ["Ga", 0.1667, 0.8333, 0.2129], ["Ga", 0.0, 0.0, 0.2129], ["Ga", 0.1667, 0.3333, 0.2129], ["Ga", 0.3333, 0.6667, 0.2129], ["Ga", 0.3333, 0.1667, 0.2129], ["Ga", 0.5, 0.5, 0.2129], ["Ga", 0.6667, 0.8333, 0.2129], ["Ga", 0.5, 0.0, 0.2129], ["Ga", 0.6667, 0.3333, 0.2129], ["Ga", 0.8333, 0.6667, 0.2129], ["Ga", 0.8333, 0.1667, 0.2129], ["N", 0.1667, 0.6667, 0.2261], ["N", 0.3333, 1.0, 0.2261], ["N", 0.1667, 0.1667, 0.2261], ["N", 0.3333, 0.5, 0.2261], ["N", 0.5, 0.8333, 0.2261], ["N", 0.5, 0.3333, 0.2261], ["N", 0.6667, 0.6667, 0.2261], ["N", 0.8333, 1.0, 0.2261], ["N", 0.6667, 0.1667, 0.2261], ["N", 0.8333, 0.5, 0.2261], ["N", 0.0, 0.8333, 0.2261], ["N", 1.0, 0.3333, 0.2261], ["H", 0.3333, 1.0, 0.247], ["H", 0.1667, 0.1667, 0.247], ["H", 0.3333, 0.5, 0.247], ["H", 0.5, 0.8333, 0.247], ["H", 0.6667, 0.6667, 0.247], ["H", 0.6667, 0.1667, 0.247], ["H", 0.8333, 0.5, 0.247], ["H", 0.0, 0.8333, 0.247], ["H", 1.0, 0.3333, 0.247], ["O", 0.4489, 0.9723, 0.7095], ["B", 0.0743, 0.1108, 0.6296], ["Si", 0.0036, 0.9657, 0.8908], ["B", 0.2522, 0.7951, 0.8502], ["O", 0.8014, 0.5436, 0.8227], ["O", 0.0955, 0.9983, 0.7809], ["O", 0.3108, 0.3118, 0.8717], ["O", 0.4514, 0.888, 0.7659], ["B", 0.5644, 0.0218, 0.7663], ["B", 0.2165, 0.3383, 0.6495], ["O", 0.1902, 0.8481, 0.6131], ["O", 0.9186, 0.3628, 0.9413], ["O", 0.585, 0.759, 0.7511], ["O", 0.8598, 0.7504, 0.7897], ["O", 0.7048, 0.7639, 0.8414], ["B", 0.1702, 0.2577, 0.7285], ["O", 0.7918, 0.9966, 0.8266], ["O", 0.7227, 0.7152, 0.71], ["O", 0.4251, 0.5321, 0.9043], ["O", 0.6243, 0.867, 0.6105], ["O", 0.8396, 0.3345, 0.6469], ["O", 0.7047, 0.3767, 0.9089], ["O", 0.2961, 0.1237, 0.7529], ["O", 0.0625, 0.3828, 0.8459], ["Si", 0.4749, 0.9716, 0.6768], ["O", 0.4786, 0.7224, 0.8011], ["B", 0.9788, 0.5092, 0.9415], ["O", 0.2886, 0.7067, 0.8376], ["O", 0.4943, 0.3503, 0.943], ["B", 0.346, 0.2988, 0.9482], ["O", 0.6136, 0.5115, 0.7849], ["O", 0.4743, 0.9843, 0.9632], ["B", 0.3431, 0.1906, 0.7279], ["O", 0.0558, 0.1141, 0.8754], ["Si", 0.8114, 0.0671, 0.7965], ["O", 0.2613, 0.2938, 0.926], ["B", 0.3586, 0.8186, 0.8961], ["O", 0.0271, 0.8688, 0.8686], ["O", 0.561, 0.1161, 0.7488], ["O", 0.6958, 0.304, 0.9606], ["O", 0.5977, 0.7746, 0.8996], ["O", 0.8454, 0.5524, 0.8698], ["O", 0.6553, 0.3597, 0.6108], ["O", 0.9344, 0.2255, 0.8015], ["O", 0.5426, 0.6642, 0.6572], ["O", 0.3547, 0.9711, 0.6573], ["B", 0.498, 0.721, 0.6765], ["Si", 0.0807, 0.3179, 0.8175], ["O", 0.4884, 0.5214, 0.6106], ["O", 0.9383, 0.8189, 0.6417], ["O", 0.9216, 0.3719, 0.8829], ["B", 0.7245, 0.7925, 0.907], ["O", 0.8818, 0.2226, 0.6898], ["O", 0.1181, 0.1834, 0.7525], ["O", 0.4493, 0.1836, 0.7157], ["O", 0.9414, 0.8536, 0.7409], ["B", 0.6951, 0.4732, 0.6255], ["Si", 0.4385, 0.7219, 0.833], ["B", 0.7612, 0.5451, 0.8491], ["O", 0.8483, 0.9764, 0.7756], ["O", 0.1457, 0.3998, 0.8922], ["O", 0.628, 0.483, 0.6483], ["O", 0.5124, 0.1306, 0.9241], ["B", 0.5975, 0.6299, 0.8474], ["Si", 0.7783, 0.5832, 0.7923], ["O", 0.3536, 0.4009, 0.6561], ["Si", 0.594, 0.2928, 0.9328], ["B", 0.4626, 0.667, 0.8995], ["B", 0.4906, 0.8364, 0.6136], ["B", 0.7247, 0.7019, 0.9519], ["B", 0.9936, 0.9179, 0.6621], ["O", 0.9952, 0.0289, 0.6096], ["O", 0.3757, 0.4354, 0.7791], ["O", 0.6628, 0.7722, 0.9632], ["B", 0.8974, 0.6825, 0.6409], ["O", 0.9686, 0.5708, 0.9182], ["O", 0.1554, 0.8785, 0.9621], ["O", 0.1245, 0.3558, 0.6647], ["O", 0.2276, 0.0609, 0.8475], ["O", 0.4021, 0.886, 0.9201], ["O", 0.8501, 0.5215, 0.7716], ["B", 0.2859, 0.4885, 0.7786], ["O", 0.3004, 0.8565, 0.8755], ["O", 0.0675, 0.0568, 0.6556], ["O", 0.8484, 0.2002, 0.6112], ["O", 0.1017, 0.9844, 0.9171], ["O", 0.6713, 0.061, 0.7846], ["O", 0.4604, 0.5982, 0.8464], ["B", 0.4627, 0.0015, 0.9363], ["B", 0.1719, 0.1038, 0.7629], ["B", 0.4859, 0.0887, 0.7252], ["O", 0.2791, 0.2546, 0.7154], ["O", 0.1771, 0.4406, 0.7961], ["O", 0.3606, 0.6967, 0.8927], ["B", 0.805, 0.2664, 0.9547], ["O", 0.3547, 0.1234, 0.6129], ["O", 0.3133, 0.6008, 0.7617], ["Si", 0.9332, 0.8939, 0.7723], ["O", 0.372, 0.7111, 0.6119], ["O", 0.9868, 0.4555, 0.611], ["O", 0.5633, 0.8703, 0.8447], ["O", 0.4829, 0.8327, 0.6694], ["Si", 0.1902, 0.1819, 0.8547], ["O", 0.338, 0.3821, 0.9721], ["O", 0.7398, 0.7038, 0.924], ["O", 0.8398, 0.9055, 0.8964], ["O", 0.0056, 0.0096, 0.9642], ["O", 0.817, 0.6075, 0.617], ["O", 0.9207, 0.611, 0.6604], ["O", 0.165, 0.2543, 0.6258], ["O", 0.6328, 0.5331, 0.8543], ["O", 0.913, 0.6369, 0.7126], ["Si", 0.0411, 0.3539, 0.6921], ["Si", 0.7679, 0.2528, 0.6747], ["Si", 0.9076, 0.5298, 0.6891], ["O", 0.0434, 0.5761, 0.9646], ["Si", 0.5007, 0.5161, 0.6429], ["O", 0.1163, 0.3345, 0.7186], ["B", 0.8608, 0.4246, 0.7586], ["O", 0.5255, 0.5099, 0.7398], ["O", 0.6214, 0.1124, 0.6708], ["O", 0.2832, 0.1472, 0.9596], ["B", 0.506, 0.4864, 0.7676], ["Si", 0.283, 0.384, 0.8984], ["O", 0.4712, 0.9609, 0.6115], ["O", 0.8733, 0.3355, 0.7463], ["Si", 0.3343, 0.977, 0.6243], ["O", 0.4715, 0.6688, 0.7028], ["B", 0.8935, 0.3288, 0.6221], ["B", 0.689, 0.8795, 0.8382], ["Si", 0.859, 0.466, 0.8949], ["Si", 0.888, 0.7695, 0.7127], ["Si", 0.4552, 0.7454, 0.7693], ["B", 0.139, 0.9206, 0.8512], ["O", 0.7723, 0.6261, 0.9655], ["O", 0.763, 0.3797, 0.6914], ["O", 0.1651, 0.8282, 0.8371], ["O", 0.0365, 0.4994, 0.6929], ["B", 0.0448, 0.3841, 0.8737], ["O", 0.9748, 0.8811, 0.689], ["O", 0.7918, 0.1483, 0.9643], ["Si", 0.1314, 0.9995, 0.9497], ["Si", 0.575, 0.6605, 0.7252], ["O", 0.1537, 0.2271, 0.8257]]}, "structure_after_r2scan": {"lattice_angstrom": [[9.567, 5.524, 0.0], [-9.567, 5.524, 0.0], [0.0, 0.0, 48.787]], "sites_fractional": [["Ga", 0.003, 0.4965, 0.5745], ["Ga", 0.1711, 0.8346, 0.5765], ["Ga", 0.9999, 0.0035, 0.5736], ["Ga", 0.1669, 0.3287, 0.5745], ["Ga", 0.3352, 0.6696, 0.5757], ["Ga", 0.3402, 0.1641, 0.576], ["Ga", 0.5005, 0.502, 0.5746], ["Ga", 0.6647, 0.8363, 0.5752], ["Ga", 0.5021, 0.0005, 0.5718], ["Ga", 0.6687, 0.3377, 0.5748], ["Ga", 0.8352, 0.6646, 0.5756], ["Ga", 0.8358, 0.1674, 0.5762], ["N", 0.1672, 0.6671, 0.5627], ["N", 0.3339, 0.9983, 0.5606], ["N", 0.1748, 0.1678, 0.5622], ["N", 0.3302, 0.4992, 0.5628], ["N", 0.4991, 0.8325, 0.5597], ["N", 0.4998, 0.3348, 0.562], ["N", 0.6717, 0.6704, 0.5628], ["N", 0.831, 0.0005, 0.5615], ["N", 0.6684, 0.1704, 0.5622], ["N", 0.8375, 0.5024, 0.5616], ["N", 0.0012, 0.8336, 0.5639], ["N", 0.0044, 0.3297, 0.5612], ["Ga", 0.1673, 0.6672, 0.5225], ["Ga", 0.333, 0.9997, 0.5215], ["Ga", 0.1687, 0.1676, 0.522], ["Ga", 0.3323, 0.5001, 0.5222], ["Ga", 0.4998, 0.8329, 0.521], ["Ga", 0.4995, 0.3331, 0.5222], ["Ga", 0.6679, 0.668, 0.5224], ["Ga", 0.832, 0.0003, 0.522], ["Ga", 0.6674, 0.1676, 0.5221], ["Ga", 0.8339, 0.5005, 0.5219], ["Ga", 0.0003, 0.8328, 0.5226], ["Ga", 0.0006, 0.3325, 0.5217], ["N", 0.0, 0.5, 0.5087], ["N", 0.1667, 0.8333, 0.5087], ["N", 0.0, 0.0, 0.5087], ["N", 0.1667, 0.3333, 0.5087], ["N", 0.3333, 0.6667, 0.5087], ["N", 0.3333, 0.1667, 0.5087], ["N", 0.5, 0.5, 0.5087], ["N", 0.6667, 0.8333, 0.5087], ["N", 0.5, 0.0, 0.5087], ["N", 0.6667, 0.3333, 0.5087], ["N", 0.8333, 0.6667, 0.5087], ["N", 0.8333, 0.1667, 0.5087], ["Ga", 0.0, 0.5, 0.4686], ["Ga", 0.1667, 0.8333, 0.4686], ["Ga", 0.0, 0.0, 0.4686], ["Ga", 0.1667, 0.3333, 0.4686], ["Ga", 0.3333, 0.6667, 0.4686], ["Ga", 0.3333, 0.1667, 0.4686], ["Ga", 0.5, 0.5, 0.4686], ["Ga", 0.6667, 0.8333, 0.4686], ["Ga", 0.5, 0.0, 0.4686], ["Ga", 0.6667, 0.3333, 0.4686], ["Ga", 0.8333, 0.6667, 0.4686], ["Ga", 0.8333, 0.1667, 0.4686], ["N", 0.1667, 0.6667, 0.4555], ["N", 0.3333, 1.0, 0.4555], ["N", 0.1667, 0.1667, 0.4555], ["N", 0.3333, 0.5, 0.4555], ["N", 0.5, 0.8333, 0.4555], ["N", 0.5, 0.3333, 0.4555], ["N", 0.6667, 0.6667, 0.4555], ["N", 0.8333, 1.0, 0.4555], ["N", 0.6667, 0.1667, 0.4555], ["N", 0.8333, 0.5, 0.4555], ["N", 0.0, 0.8333, 0.4555], ["N", 1.0, 0.3333, 0.4555], ["Ga", 0.1667, 0.6667, 0.4154], ["Ga", 0.3333, 1.0, 0.4154], ["Ga", 0.1667, 0.1667, 0.4154], ["Ga", 0.3333, 0.5, 0.4154], ["Ga", 0.5, 0.8333, 0.4154], ["Ga", 0.5, 0.3333, 0.4154], ["Ga", 0.6667, 0.6667, 0.4154], ["Ga", 0.8333, 1.0, 0.4154], ["Ga", 0.6667, 0.1667, 0.4154], ["Ga", 0.8333, 0.5, 0.4154], ["Ga", 0.0, 0.8333, 0.4154], ["Ga", 1.0, 0.3333, 0.4154], ["N", 0.0, 0.5, 0.4023], ["N", 0.1667, 0.8333, 0.4023], ["N", 0.0, 0.0, 0.4023], ["N", 0.1667, 0.3333, 0.4023], ["N", 0.3333, 0.6667, 0.4023], ["N", 0.3333, 0.1667, 0.4023], ["N", 0.5, 0.5, 0.4023], ["N", 0.6667, 0.8333, 0.4023], ["N", 0.5, 0.0, 0.4023], ["N", 0.6667, 0.3333, 0.4023], ["N", 0.8333, 0.6667, 0.4023], ["N", 0.8333, 0.1667, 0.4023], ["Ga", 0.0, 0.5, 0.3622], ["Ga", 0.1667, 0.8333, 0.3622], ["Ga", 0.0, 0.0, 0.3622], ["Ga", 0.1667, 0.3333, 0.3622], ["Ga", 0.3333, 0.6667, 0.3622], ["Ga", 0.3333, 0.1667, 0.3622], ["Ga", 0.5, 0.5, 0.3622], ["Ga", 0.6667, 0.8333, 0.3622], ["Ga", 0.5, 0.0, 0.3622], ["Ga", 0.6667, 0.3333, 0.3622], ["Ga", 0.8333, 0.6667, 0.3622], ["Ga", 0.8333, 0.1667, 0.3622], ["N", 0.1667, 0.6667, 0.349], ["N", 0.3333, 1.0, 0.349], ["N", 0.1667, 0.1667, 0.349], ["N", 0.3333, 0.5, 0.349], ["N", 0.5, 0.8333, 0.349], ["N", 0.5, 0.3333, 0.349], ["N", 0.6667, 0.6667, 0.349], ["N", 0.8333, 1.0, 0.349], ["N", 0.6667, 0.1667, 0.349], ["N", 0.8333, 0.5, 0.349], ["N", 0.0, 0.8333, 0.349], ["N", 1.0, 0.3333, 0.349], ["H", 0.3333, 1.0, 0.3281], ["H", 0.1667, 0.1667, 0.3281], ["H", 0.3333, 0.5, 0.3281], ["H", 0.5, 0.8333, 0.3281], ["H", 0.6667, 0.6667, 0.3281], ["H", 0.6667, 0.1667, 0.3281], ["H", 0.8333, 0.5, 0.3281], ["H", 0.0, 0.8333, 0.3281], ["H", 1.0, 0.3333, 0.3281], ["Ga", 0.0069, 0.5067, 0.9998], ["Ga", 0.1607, 0.8356, 0.9974], ["Ga", 0.9963, 0.9979, 0.0009], ["Ga", 0.1842, 0.337, 0.9995], ["Ga", 0.3343, 0.6722, 0.0071], ["Ga", 0.3286, 0.1607, 0.9986], ["Ga", 0.4872, 0.49, 0.9994], ["Ga", 0.6673, 0.8239, 0.9988], ["Ga", 0.4987, 0.0029, 0.9999], ["Ga", 0.669, 0.3297, 0.0001], ["Ga", 0.8253, 0.6598, 0.0006], ["Ga", 0.832, 0.161, 0.0005], ["N", 0.1696, 0.6756, 0.0139], ["N", 0.3297, 0.9981, 0.0131], ["N", 0.1674, 0.1662, 0.0137], ["N", 0.3331, 0.5068, 0.0156], ["N", 0.5053, 0.8373, 0.012], ["N", 0.4997, 0.3277, 0.0113], ["N", 0.6549, 0.6543, 0.0141], ["N", 0.8287, 0.9948, 0.0132], ["N", 0.667, 0.1656, 0.014], ["N", 0.8343, 0.4958, 0.0129], ["N", 0.993, 0.8278, 0.0132], ["N", 0.0083, 0.3351, 0.0103], ["Ga", 0.1656, 0.6687, 0.0539], ["Ga", 0.3322, 0.9998, 0.0527], ["Ga", 0.167, 0.1664, 0.0532], ["Ga", 0.3336, 0.4996, 0.0548], ["Ga", 0.5033, 0.8362, 0.0533], ["Ga", 0.5, 0.3321, 0.0524], ["Ga", 0.6649, 0.6649, 0.0533], ["Ga", 0.8328, 0.9991, 0.0531], ["Ga", 0.6665, 0.1668, 0.0534], ["Ga", 0.8329, 0.4995, 0.053], ["Ga", 0.9993, 0.8324, 0.0528], ["Ga", 0.0018, 0.3337, 0.052], ["N", 0.0, 0.5, 0.0664], ["N", 0.1667, 0.8333, 0.0664], ["N", 0.0, 0.0, 0.0664], ["N", 0.1667, 0.3333, 0.0664], ["N", 0.3333, 0.6667, 0.0664], ["N", 0.3333, 0.1667, 0.0664], ["N", 0.5, 0.5, 0.0664], ["N", 0.6667, 0.8333, 0.0664], ["N", 0.5, 0.0, 0.0664], ["N", 0.6667, 0.3333, 0.0664], ["N", 0.8333, 0.6667, 0.0664], ["N", 0.8333, 0.1667, 0.0664], ["Ga", 0.0, 0.5, 0.1065], ["Ga", 0.1667, 0.8333, 0.1065], ["Ga", 0.0, 0.0, 0.1065], ["Ga", 0.1667, 0.3333, 0.1065], ["Ga", 0.3333, 0.6667, 0.1065], ["Ga", 0.3333, 0.1667, 0.1065], ["Ga", 0.5, 0.5, 0.1065], ["Ga", 0.6667, 0.8333, 0.1065], ["Ga", 0.5, 0.0, 0.1065], ["Ga", 0.6667, 0.3333, 0.1065], ["Ga", 0.8333, 0.6667, 0.1065], ["Ga", 0.8333, 0.1667, 0.1065], ["N", 0.1667, 0.6667, 0.1196], ["N", 0.3333, 1.0, 0.1196], ["N", 0.1667, 0.1667, 0.1196], ["N", 0.3333, 0.5, 0.1196], ["N", 0.5, 0.8333, 0.1196], ["N", 0.5, 0.3333, 0.1196], ["N", 0.6667, 0.6667, 0.1196], ["N", 0.8333, 1.0, 0.1196], ["N", 0.6667, 0.1667, 0.1196], ["N", 0.8333, 0.5, 0.1196], ["N", 0.0, 0.8333, 0.1196], ["N", 1.0, 0.3333, 0.1196], ["Ga", 0.1667, 0.6667, 0.1597], ["Ga", 0.3333, 1.0, 0.1597], ["Ga", 0.1667, 0.1667, 0.1597], ["Ga", 0.3333, 0.5, 0.1597], ["Ga", 0.5, 0.8333, 0.1597], ["Ga", 0.5, 0.3333, 0.1597], ["Ga", 0.6667, 0.6667, 0.1597], ["Ga", 0.8333, 1.0, 0.1597], ["Ga", 0.6667, 0.1667, 0.1597], ["Ga", 0.8333, 0.5, 0.1597], ["Ga", 0.0, 0.8333, 0.1597], ["Ga", 1.0, 0.3333, 0.1597], ["N", 0.0, 0.5, 0.1728], ["N", 0.1667, 0.8333, 0.1728], ["N", 0.0, 0.0, 0.1728], ["N", 0.1667, 0.3333, 0.1728], ["N", 0.3333, 0.6667, 0.1728], ["N", 0.3333, 0.1667, 0.1728], ["N", 0.5, 0.5, 0.1728], ["N", 0.6667, 0.8333, 0.1728], ["N", 0.5, 0.0, 0.1728], ["N", 0.6667, 0.3333, 0.1728], ["N", 0.8333, 0.6667, 0.1728], ["N", 0.8333, 0.1667, 0.1728], ["Ga", 0.0, 0.5, 0.2129], ["Ga", 0.1667, 0.8333, 0.2129], ["Ga", 0.0, 0.0, 0.2129], ["Ga", 0.1667, 0.3333, 0.2129], ["Ga", 0.3333, 0.6667, 0.2129], ["Ga", 0.3333, 0.1667, 0.2129], ["Ga", 0.5, 0.5, 0.2129], ["Ga", 0.6667, 0.8333, 0.2129], ["Ga", 0.5, 0.0, 0.2129], ["Ga", 0.6667, 0.3333, 0.2129], ["Ga", 0.8333, 0.6667, 0.2129], ["Ga", 0.8333, 0.1667, 0.2129], ["N", 0.1667, 0.6667, 0.2261], ["N", 0.3333, 1.0, 0.2261], ["N", 0.1667, 0.1667, 0.2261], ["N", 0.3333, 0.5, 0.2261], ["N", 0.5, 0.8333, 0.2261], ["N", 0.5, 0.3333, 0.2261], ["N", 0.6667, 0.6667, 0.2261], ["N", 0.8333, 1.0, 0.2261], ["N", 0.6667, 0.1667, 0.2261], ["N", 0.8333, 0.5, 0.2261], ["N", 0.0, 0.8333, 0.2261], ["N", 1.0, 0.3333, 0.2261], ["H", 0.3333, 1.0, 0.247], ["H", 0.1667, 0.1667, 0.247], ["H", 0.3333, 0.5, 0.247], ["H", 0.5, 0.8333, 0.247], ["H", 0.6667, 0.6667, 0.247], ["H", 0.6667, 0.1667, 0.247], ["H", 0.8333, 0.5, 0.247], ["H", 0.0, 0.8333, 0.247], ["H", 1.0, 0.3333, 0.247], ["O", 0.4646, 0.0005, 0.7096], ["B", 0.0733, 0.1372, 0.6277], ["Si", 0.0106, 0.9878, 0.8914], ["B", 0.2703, 0.828, 0.8517], ["O", 0.8293, 0.6047, 0.8246], ["O", 0.1164, 0.0498, 0.7798], ["O", 0.3187, 0.3343, 0.8718], ["O", 0.4751, 0.9388, 0.7679], ["B", 0.589, 0.0718, 0.7664], ["B", 0.2209, 0.3656, 0.6473], ["O", 0.1975, 0.8608, 0.6138], ["O", 0.9251, 0.377, 0.9425], ["O", 0.6015, 0.8072, 0.7504], ["O", 0.8822, 0.8084, 0.7907], ["O", 0.7415, 0.8261, 0.8433], ["B", 0.2023, 0.3114, 0.7275], ["O", 0.8197, 0.0528, 0.8261], ["O", 0.7367, 0.754, 0.7104], ["O", 0.4336, 0.5516, 0.9052], ["O", 0.6286, 0.8739, 0.61], ["O", 0.852, 0.3604, 0.6474], ["O", 0.7107, 0.3921, 0.909], ["O", 0.3192, 0.1703, 0.7525], ["O", 0.0778, 0.4178, 0.8482], ["Si", 0.495, 1.0, 0.677], ["O", 0.5198, 0.7816, 0.8022], ["B", 0.9827, 0.5228, 0.9426], ["O", 0.3222, 0.7562, 0.8378], ["O", 0.5004, 0.3613, 0.944], ["B", 0.3512, 0.3098, 0.9484], ["O", 0.6402, 0.5675, 0.787], ["O", 0.4829, 0.0227, 0.9641], ["B", 0.3658, 0.2318, 0.7271], ["O", 0.0625, 0.1365, 0.8761], ["Si", 0.8364, 0.1219, 0.7959], ["O", 0.2713, 0.3074, 0.9258], ["B", 0.3652, 0.8373, 0.8981], ["O", 0.0304, 0.89, 0.8688], ["O", 0.586, 0.1582, 0.7468], ["O", 0.7, 0.3131, 0.9603], ["O", 0.6065, 0.7945, 0.9007], ["O", 0.8642, 0.5708, 0.8704], ["O", 0.665, 0.3801, 0.6108], ["O", 0.9599, 0.28, 0.8009], ["O", 0.5433, 0.6784, 0.6572], ["O", 0.3729, 0.9935, 0.6573], ["B", 0.5115, 0.746, 0.6765], ["Si", 0.1002, 0.3607, 0.8193], ["O", 0.5011, 0.5411, 0.6101], ["O", 0.9426, 0.8461, 0.6408], ["O", 0.9286, 0.3847, 0.8851], ["B", 0.7334, 0.8123, 0.9081], ["O", 0.9039, 0.2637, 0.6914], ["O", 0.1482, 0.2403, 0.7518], ["O", 0.4621, 0.2118, 0.714], ["O", 0.9572, 0.8974, 0.7406], ["B", 0.7035, 0.4927, 0.6258], ["Si", 0.4747, 0.7778, 0.8339], ["B", 0.7898, 0.5941, 0.8514], ["O", 0.8704, 0.0307, 0.7745], ["O", 0.1548, 0.4188, 0.8943], ["O", 0.6347, 0.5014, 0.6485], ["O", 0.5157, 0.1448, 0.9226], ["B", 0.6363, 0.6927, 0.8499], ["Si", 0.8048, 0.642, 0.7942], ["O", 0.3559, 0.4139, 0.6538], ["Si", 0.5994, 0.3055, 0.9326], ["B", 0.4709, 0.6865, 0.9004], ["B", 0.4954, 0.8434, 0.6136], ["B", 0.7317, 0.7116, 0.9514], ["B", 0.9984, 0.9476, 0.6609], ["O", 0.992, 0.056, 0.608], ["O", 0.4008, 0.4861, 0.7819], ["O", 0.6696, 0.7815, 0.963], ["B", 0.9045, 0.7094, 0.6407], ["O", 0.9732, 0.5855, 0.9195], ["O", 0.1599, 0.889, 0.9621], ["O", 0.1334, 0.3889, 0.6625], ["O", 0.2289, 0.0827, 0.8472], ["O", 0.4035, 0.8973, 0.9231], ["O", 0.8789, 0.5827, 0.7736], ["B", 0.3117, 0.5394, 0.7822], ["O", 0.3106, 0.8814, 0.8779], ["O", 0.0715, 0.0868, 0.6537], ["O", 0.8414, 0.2152, 0.6117], ["O", 0.1114, 0.0029, 0.917], ["O", 0.6974, 0.1185, 0.7845], ["O", 0.4981, 0.6559, 0.8477], ["B", 0.4661, 0.0208, 0.9369], ["B", 0.1965, 0.1559, 0.7622], ["B", 0.5028, 0.1211, 0.7241], ["O", 0.3084, 0.3026, 0.7147], ["O", 0.206, 0.4908, 0.8004], ["O", 0.3698, 0.7177, 0.8937], ["B", 0.81, 0.2768, 0.9548], ["O", 0.3628, 0.1343, 0.6124], ["O", 0.3361, 0.6518, 0.7657], ["Si", 0.9538, 0.9462, 0.7717], ["O", 0.3758, 0.7191, 0.612], ["O", 0.9977, 0.4687, 0.6107], ["O", 0.5951, 0.927, 0.8462], ["O", 0.51, 0.8652, 0.6691], ["Si", 0.1953, 0.2056, 0.8549], ["O", 0.3397, 0.3904, 0.972], ["O", 0.7495, 0.7191, 0.9236], ["O", 0.8489, 0.9291, 0.8986], ["O", 0.0087, 0.0174, 0.9641], ["O", 0.8244, 0.6283, 0.6173], ["O", 0.9321, 0.6434, 0.6604], ["O", 0.1637, 0.2821, 0.6228], ["O", 0.6728, 0.5993, 0.8587], ["O", 0.9283, 0.6766, 0.7126], ["Si", 0.0628, 0.3971, 0.6914], ["Si", 0.7859, 0.2871, 0.676], ["Si", 0.9237, 0.5673, 0.6896], ["O", 0.0453, 0.589, 0.966], ["Si", 0.5069, 0.5329, 0.6425], ["O", 0.1509, 0.3887, 0.7166], ["B", 0.8998, 0.4956, 0.7595], ["O", 0.546, 0.5557, 0.7422], ["O", 0.6405, 0.1445, 0.6726], ["O", 0.2871, 0.1572, 0.9597], ["B", 0.5302, 0.537, 0.7701], ["Si", 0.2926, 0.4031, 0.8992], ["O", 0.4765, 0.9687, 0.6113], ["O", 0.9223, 0.4168, 0.7458], ["Si", 0.3438, 0.9897, 0.6245], ["O", 0.4836, 0.6967, 0.703], ["B", 0.8989, 0.3461, 0.6223], ["B", 0.7213, 0.9385, 0.8392], ["Si", 0.8666, 0.4813, 0.8958], ["Si", 0.902, 0.8089, 0.7128], ["Si", 0.4808, 0.7971, 0.7709], ["B", 0.1437, 0.9425, 0.8518], ["O", 0.7772, 0.6334, 0.9649], ["O", 0.7809, 0.4157, 0.6919], ["O", 0.1763, 0.852, 0.8388], ["O", 0.0563, 0.5416, 0.6916], ["B", 0.0552, 0.4059, 0.8759], ["O", 0.9833, 0.9156, 0.6879], ["O", 0.7971, 0.1579, 0.9639], ["Si", 0.1362, 0.0102, 0.9496], ["Si", 0.5903, 0.701, 0.726], ["O", 0.1603, 0.2574, 0.8266]]}, "definitions": "The barrier for holes is the channel's valence edge less the insulator's, and that for electrons is the insulator's conduction edge less the channel's. By our own rule, the glass's valence edge passes over one filled level for every 20 anions, which in oxides usually puts it 0.2 to 0.7 eV under the highest, and with nitrogen can put it further. Its conduction edge passes over up to as many empty levels that are spread over fewer than ten atoms.", "run_times": ["r²SCAN and HSE06 on the channel's crystal (4 atoms): 11 s on 16 vCPUs (Intel Xeon).", "melt, quench and vibrations of the glass with PET-MAD, 6 runs (127 atoms): 986 to 2,256 s each on 4 vCPUs (AMD EPYC, Intel Xeon).", "r²SCAN relaxation of the glass in the DFT code, 6 runs (127 atoms): 187 to 671 s each on 16 vCPUs (AMD EPYC).", "levels of the glass in the DFT code, once with HSE06 and twice with dielectric-dependent PBE0, 6 runs (127 atoms): 265 to 367 s each on 16 vCPUs (AMD EPYC, Intel Xeon).", "melt and quench of the insulator on the channel with PET-MAD, 10 runs (312 atoms): 804 to 2,173 s each on 16 vCPUs (AMD EPYC, Intel Xeon).", "r²SCAN relaxation of the stack in the DFT code, 10 runs (402 atoms): 399 to 2,012 s each on 16 vCPUs (AMD EPYC, Intel Xeon)."]}